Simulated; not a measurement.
{"formula": "Na2Cu2ZrS4", "space_group": "C2/m", "property": "point defect", "of": {"defect": "Mg on Na's site"}, "method": {"name": "HSE06 supercell at one k-point, with the atoms held where r²SCAN left them after a search in PBEsol, and corrected for its size", "program": "VASP 6.6.1, with our DFT code for the band gap and the permittivities, and pydefect 0.10.1 for the correction"}, "notes": ["Only the nearest neighbours are listed, so longer bonds may be left out.", "The remaining notes are on the crystal's structure and ground state.", "r²SCAN puts Cu's and Ag's filled d levels too high, so such a compound's gap is typically 0.6 to 1.1 eV too narrow, and can close."], "caution": "Some of these results are doubtful; see the notes after them.", "structure": {"cell": {"a": 13.676, "b": 3.728, "c": 7.068, "beta": 112.45}, "sites": [["Na", "4i", 0.138, 0, 0.5591], ["Cu", "4i", 0.32, 0, 0.0116], ["Zr", "2a", 0, 0, 0], ["S", "4i", 0.2045, 0, 0.2008], ["S", "4i", 0.4891, 0, 0.2469]], "relaxed_in": "r²SCAN", "starting_structure": "a calculated one from the Materials Project"}, "values": {"host_band_gap_eV": 0.73, "stable_charges": [1, 0], "further_charges_may_be_stable": true, "transition_levels": [{"charges": "+1/0", "above_valence_band_eV": null, "below_conduction_band_eV": null}]}, "ground_state": {"method": "r²SCAN", "program": "our DFT code", "energy_above_hull_meV_per_atom": 1, "magnetic_order": "none"}, "notes_on_the_results": {"notes": ["Charges from +1 to −1 were calculated, in a supercell of 54 atoms whose images lie 9.5 Å apart. There, at one mean-value k-point, away from Γ, VASP relaxed ten defect structures with PBEsol, and then, with r²SCAN, the best at each charge that the defect held. A relaxation stops, often at its first step in the second functional, once it is predicted to gain under 4 meV more in the first or 8 meV in the second, and that gain is counted. One that runs out of steps may have up to 50 meV left. The size correction (after Kumagai and Oba) uses a static permittivity of 12 to 33 by axis, from our DFT code's perturbation theory with r²SCAN. That functional gives this crystal a direct gap of only 0.11 eV, so the permittivity is a rough one, from a coarse k-mesh that avoids the points of high symmetry.", "VASP then ran HSE06 on two of the defect's structures and on the perfect cell, with the atoms held. Those are the states that were stable in r²SCAN or might become so, and the hybrid hasn't tested any other charge. The valence-band top is the perfect cell's highest level, moved by r²SCAN's step from its k-point to the true top, and the gap of 0.7 eV is HSE06's by our DFT code.", "As the Fermi level rises through the gap, the defect's charge goes from +1 to 0. (+1/0) isn't settled: at a charge of 0, not every starting structure settled in the search for a distortion that traps its electron. It isn't known whether the defect can turn negative.", "Counting from the valence-band top, the study from r²SCAN's energies, in the same gap, has (+1/0) not settled.", "At a charge of +1, it has 3 S at 2.49 Å and 3 Cu at 2.98 to 3.58 Å, where Na had 7 S at 2.86 to 3.19 Å and 3 Cu at 3.22 to 3.42 Å (of which 4 S are now 3.36 to 3.74 Å away), and lies 0.7 Å off the site.", "In HSE06 some of the charge is in a band at a charge of 0, so that state is left out.", "At a charge of −1 the extra electrons spread widely from each of the search's usual starting structures that settled in PBEsol, whose conduction band lies too low. So four distorted starting structures were relaxed again at a k-point where that band lies 0.75 eV higher. None gave a settled structure with those electrons localised in the gap. A DX centre isn't ruled out.", "These further numbers aren't settled. A state at a charge of 0 isn't counted, since some of the charge is in a band. If it is counted, then by HSE06's own states, at +1 and 0, (+1/0) lies 0.02 eV inside the conduction band. The energy of so spread an electron depends on the cell. At its one k-point, the perfect crystal's lowest empty level lies 0.23 eV above the conduction-band bottom, and the electron gains up to 0.13 eV by exchange with itself."], "on_the_method": {"known_error": "Twenty donors' levels were 0.13 eV from measured ones on average, but the eight deeper than 0.1 eV were 0.3 off and the worst 1.2."}}, "run_times": {"this_property": ["Our DFT code, r²SCAN single point (9 atoms, 60 k-points): 8 s on 4 vCPUs (Intel Xeon).", "Our DFT code, HSE06 single point with band energies, 2 runs (9 atoms, 108 k-points): 36 s (bands at 1 k-point) and 93 s (bands at 5 k-points) on 16 vCPUs.", "Our DFT code, HSE06 single point (9 atoms, 108 k-points): 43 s on 16 vCPUs (Intel Xeon).", "Our DFT code, r²SCAN single point with band energies (9 atoms, 108 k-points, bands at 4 k-points): 11 s on 4 vCPUs (Intel Xeon).", "Our DFT code, r²SCAN DFPT permittivity and Born charges with their ground state (9 atoms, 60 k-points): 48 s on 16 vCPUs (AMD EPYC).", "Our DFT code, r²SCAN DFPT Γ-point phonons with their ground state (9 atoms, 60 k-points): 7.0 min on 16 vCPUs (Intel Xeon).", "pydefect, finite-size charge corrections, 10 runs: 2 to 4 s each on 4 vCPUs, summing to 28 s.", "Its runs, timed or not, include those on the perfect crystal, and the semilocal search for the defect's structures."]}}